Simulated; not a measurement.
{"material": "amorphous As₁₀In₆Te₇₆Se₈", "nominal_atomic_percent": {"As": 10.0, "In": 6.0, "Se": 8.0, "Te": 76.0}, "how_its_cells_were_made": "A learned potential (a NEP) cooled 6 melts of about 100 atoms (starting temperature 1200 K) at 0.7 K/ps, under 0.3 GPa, and another, PET-MAD, annealed them. VASP, in r²SCAN+rVV10 without spin, then relaxed each glass's atoms and volume at 0 K. The melts were cooled under a load, which was chosen to bring six trial glasses near their measured densities. So fast a quench leaves more disorder than a real glass has, and the composition may really crystallise or unmix.", "cells": 6, "density": {"method": "The volume that VASP's r²SCAN+rVV10 gave after the learned potential's quench.", "known_error": "It was about 4% under the measured density in 32 chalcogenide glasses and films.", "g_per_cm3": 5.64}, "thermal_conductivity": {"method": "Calculated by the harmonic theory of Allen and Feldman, in r²SCAN+rVV10 without spin, by our plane-wave PAW DFT code. That relaxed each cell's atoms again at its volume, to 0.003 eV/Å, and found its force constants by perturbation theory, at 300 eV and Γ. They were interpolated to 4×4×4 wavevectors. The long-ranged forces of the Born charges are left out in every cell, where the filled and empty levels at that k-point, which may be a defect's, lie within 0.5 eV, and the levels there are smeared by 0.05 eV. A mode's diffusivity sums its couplings to the others by the heat flux, and we gave that sum's delta function a Gaussian's standard deviation of 0.26 to 0.27 meV, which is four spacings of the lower half of the modes. The modes have Bose–Einstein statistics, and the structure is frozen at every temperature. Anharmonicity, the long free paths of sound waves, any electrons' heat and a film's interfaces are left out.", "known_error": "It usually reads low, and it failed its check on changes. For about 35 chalcogenide glasses and films at room temperature, it gave a median of about 0.75 of the measured value, and 0.6 to 1.15 for eight in ten. Most bulk selenides read about 0.7, as did Ge₂Sb₂Te₅, the best-measured film, while one laboratory's films and two Te-rich glasses mostly read high. It followed the changes among bulk Ge–Ga–Se glasses, but among like tellurides it did worse than assuming none. Other temperatures are unchecked, and many such glasses soften or crystallise below 600 K.", "numerical_tests": "In tests on about ten chalcogenide cells, another k-point moved the value at 300 K by up to 4%, and the recommended 500 eV by about 1% at most. Leaving out the Born charges' forces lowered it by 2 to 6%. VASP's force constants, with our own sum, gave 7% more in one cell. Twice the atoms moved GeSe₂'s by −1 ± 3%.", "cautions": ["Some of these results are doubtful; see the notes after them."], "at_300_k_w_per_m_k": 0.14, "its_standard_error_over_the_cells": 0.004, "by_cell_at_300_k_w_per_m_k": {"1": 0.127, "2": 0.14, "3": 0.144, "4": 0.148, "5": 0.132, "6": 0.147}, "thermal_diffusivity_at_300_k_mm2_per_s": 0.12, "by_temperature_w_per_m_k": {"100 K": 0.133, "150 K": 0.137, "200 K": 0.138, "250 K": 0.139, "300 K": 0.14, "400 K": 0.14, "500 K": 0.14, "600 K": 0.14}, "notes_on_the_results": {"cautions": ["In cells 1 and 3, some interpolated modes away from Γ are imaginary, and are left out."]}}, "minimum_thermal_conductivity": {"method": "Cahill and Pohl's formula, for comparison, with the speeds of sound from Voigt's averages of VASP's r²SCAN+rVV10 elastic constants. For those a learned potential proposed how the ions follow a strain.", "known_error": "It reads high. For about 35 chalcogenides, the value at 300 K was a median 1.3 times the measured one, and 1.1 to 2.1 for eight in ten. Such cells' Young's moduli average about 14% under the measured ones, so the speeds are probably a little low.", "longitudinal_and_transverse_speeds_km_per_s": [2.22, 1.19], "at_300_k_w_per_m_k": 0.24, "at_high_temperature_w_per_m_k": 0.24}, "thermodynamics": {"method": "Our harmonic sums over the same r²SCAN+rVV10 modes of our DFT code, at constant volume.", "known_error": "They weren't checked against measurements. They leave out anharmonicity, expansion, the glass transition and the configurational entropy.", "heat_capacity_j_per_g_k": {"100 K": 0.176, "150 K": 0.194, "200 K": 0.201, "250 K": 0.205, "300 K": 0.207, "400 K": 0.209, "500 K": 0.21, "600 K": 0.211}, "vibrational_entropy_at_300_k_j_per_k_and_mole_of_atoms": 50.1, "zero_point_energy_mev_per_atom": 17.8}, "vibrations": {"method": "Our sums over the same harmonic r²SCAN+rVV10 modes and Allen–Feldman diffusivities of our DFT code, with the cells pooled. A participation ratio is 1 where all atoms share a mode's energy equally.", "known_error": "They weren't checked against measurements. In four cells of various glasses, VASP's wavenumbers agreed within about 5 cm⁻¹ (root mean square). So small a cell describes the lowest band poorly, and overstates a localised mode's participation ratio.", "columns": ["per cent of the modes", "their mean diffusivity in mm²/s", "per cent of the conductivity at 300 K", "their mean participation ratio at Γ"], "by_wavenumber_per_cm": {"0 to 20": [4.1, 0.452, 15.9, 0.39], "20 to 40": [13.6, 0.255, 29.6, 0.49], "40 to 60": [16.6, 0.174, 24.6, 0.49], "60 to 80": [15.8, 0.124, 16.6, 0.43], "80 to 100": [10.6, 0.069, 6.2, 0.29], "100 to 120": [6.2, 0.035, 1.8, 0.17], "120 to 140": [7.1, 0.031, 1.8, 0.15], "140 to 160": [8.4, 0.027, 1.9, 0.16], "160 to 180": [7.9, 0.017, 1.1, 0.11], "180 to 200": [4.8, 0.008, 0.3, 0.06], "200 to 220": [2.8, 0.004, 0.1, 0.05], "220 to 240": [1.2, 0.001, 0.0, 0.03], "240 to 260": [0.6, 0.0, 0.0, 0.02], "260 to 280": [0.2, 0.0, 0.0, 0.02]}}, "run_times": ["r²SCAN+rVV10 relaxation, perturbation theory and Allen–Feldman sums in our DFT code, 6 runs (100 atoms): 2,342 to 3,403 s each on 16 vCPUs (AMD EPYC)."]}